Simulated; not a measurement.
{"formula": "Cu3Al2", "space_group": "R-3m", "property": "Bader charges", "method": {"name": "r²SCAN, with Bader's analysis of the density", "program": "our DFT code", "known_error": "In our tests on over 100 crystals, our DFT code's and VASP's mean charges of an element differed by 0.01 e in the median, and by about 0.3 e at most, in perchlorates, where our DFT code's match a calculation with all the electrons."}, "notes": ["Sites are numbered by element in the order of the structure's list, and are given only where an element's atoms differ by 0.05 e or more.", "A Bader charge is not an oxidation state: in a salt it's usually smaller, and in an alloy it also counts how the atoms share the space.", "Our own script averages the atoms' charges, and gives any maximum of the density on a bond between two like atoms of a non-metal or metalloid to those atoms.", "Electrons between the atoms, as in an electride, count as an atom's unless the density has a maximum there."], "values": {"mean_charges_e": {"Cu": -0.9, "Al": 1.34}, "charges_of_unlike_sites_e": {"Cu1": -1.22, "Cu2": -0.73}, "mean_basin_volumes_Å3": {"Cu": 15.3, "Al": 8.5}}, "structure": {"cell": {"a": 4.124, "c": 12.819}, "sites": [["Cu", "3a", 0, 0, 0], ["Cu", "6c", 0, 0, 0.1977], ["Al", "6c", 0, 0, 0.3968]], "relaxed_in": "r²SCAN", "starting_structure": "a calculated one from the Open Quantum Materials Database"}, "ground_state": {"method": "r²SCAN", "program": "our DFT code", "energy_above_hull_meV_per_atom": 39, "magnetic_order": "none"}, "notes_on_the_results": {"notes": ["The remaining notes are on the crystal's structure and ground state.", "The crystal's relaxation began in space group C2/m with 5 atoms in the primitive cell, and ended within 0.03 Å of the higher symmetry of space group R-3m."]}, "run_times": {"this_property": ["Our DFT code, r²SCAN single point with Bader charges (5 atoms, 1,440 k-points): 32 s on 4 vCPUs (AMD EPYC)."]}}